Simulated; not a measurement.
{"material": "amorphous Sb₄₈Si₁₅Te₃₇", "family": "selector and phase-change alloys", "design": {"base": "Sb", "second": "Si", "second_percent": 15, "third": "Te", "third_percent": 37, "fourth": null, "fourth_percent": 0}, "nominal_atomic_percent": {"Sb": 48.0, "Si": 15.0, "Te": 37.0}, "method": "One cell of this glass, which learned potentials quenched from the melt and DFT then relaxed. One cell's values scatter about the glass's. The melts were cooled under a load, which was chosen to bring six trial glasses near their measured densities. So fast a quench leaves more disorder than a real glass has, and the composition may really crystallise or unmix. VASP then calculated the cells in r²SCAN+rVV10 at one k-point, without spin. A cell counts as relaxed if no force is over 0.15 eV/Å. A learned potential proposes how the ions follow a strain or a field, and directions in which it slides are pinned. That can leave one cell's modulus a fifth too high. The moduli are Voigt's averages, an upper bound. Neighbours are counted within 0.4 Å of the sum of their covalent radii but not across four-membered rings, and their means are over the atoms. The mean bond length averages each kind of bond's median. The formation energy is from the elements' crystals and molecules, whose runs had their own cutoff and k-meshes, with no correction. The electrons' responses are plain r²SCAN's. The spectrum is of independent electrons on a finer mesh, with the empty bands raised by HSE06's shift. Tauc's line is fitted where α is 100,000 to 400,000 per cm. The index is at 1550 nm, from that spectrum alone. The index leaves out the defects' absorption, below the Tauc gap or under 0.25 eV in r²SCAN. A nearly gapless cell's index can be a fifth from the others'.", "check_against_measurements": {"summary": "Against measurements on chalcogenide films and glasses, this method's mean error, and its root-mean-square error in a change, were: density 3% low and 4% (32 cases, and 1 with no value); Young's modulus 14% low and 20% (32 cases); index 7% high and 11% (18 cases); dielectric constant κ 4% high and 24% (8 cases, and 2 with no value); Tauc gap 22% low and 29% (27 cases). Over amorphous materials of all sorts, they were 1% high and 2% for 50 bond lengths, and 1% high and 13% for 53 coordination numbers. Between like materials the Tauc gap did no better than predicting no change. There were too few cases to judge dielectric constant κ. No formation energy or thermal conductivity was compared.", "properties": {"density": {"bar": "met", "least_change_taken_as_resolved": "10%"}, "Young's modulus": {"bar": "missed, with an error in a change of 20%, against a bar of 13% and 44% for predicting no change", "least_change_taken_as_resolved": "22%"}, "refractive index": {"bar": "missed, with an error in a change of 11%, against a bar of 3.5% and 22% for predicting no change", "least_change_taken_as_resolved": "13%"}, "mean bond length": {"bar": "missed, with an error in a change of 2.7% among films, against a bar of 2% and 22% for predicting no change", "least_change_taken_as_resolved": "4%"}, "mean coordination number": {"bar": "missed, with an error in a change of 13% (15% among films), against a bar of 10% and 69% for predicting no change", "least_change_taken_as_resolved": "17%"}}, "failed": {"Tauc gap, between like materials": "an error in a change of 29%, against a bar of 9% and 24% for predicting no change"}}, "atoms_in_the_cell": {"Sb": 48, "Si": 15, "Te": 37}, "density_g_per_cm3": 5.598, "youngs_modulus_gpa": 29.317, "mean_coordination": 2.88, "mean_bond_length_angstrom": 2.787, "formation_energy_ev_per_atom": 0.074, "refractive_index": 5.169, "tauc_gap_ev": 0.517, "bulk_modulus_gpa": 21.216, "shear_modulus_gpa": 11.545, "hse06_gap_between_levels_at_gamma_ev": 0.772, "failures": ["It gave no response to a field. The electrons didn't reach self-consistency."], "structure_from_the_learned_potential": {"cubic_cell_side_angstrom": 14.768, "positions_angstrom": {"Sb": [[6.573, 6.88, 0.296], [14.628, 2.912, 12.294], [9.035, 5.342, 11.607], [2.08, 8.364, 6.213], [13.698, 12.322, 10.97], [11.978, 12.326, 13.383], [1.004, 7.581, 2.352], [9.015, 2.782, 13.677], [2.417, 2.437, 8.917], [1.511, 4.989, 9.953], [2.584, 1.967, 12.065], [11.39, 5.747, 8.305], [4.869, 9.101, 5.992], [5.801, 1.15, 7.218], [7.3, 9.663, 14.462], [2.838, 0.033, 5.991], [2.205, 12.964, 12.767], [0.026, 0.784, 9.319], [12.799, 2.146, 3.769], [0.169, 3.953, 0.222], [2.793, 9.643, 1.217], [4.051, 0.656, 3.463], [7.255, 14.456, 4.252], [11.589, 7.071, 3.73], [11.33, 14.377, 4.015], [13.337, 0.625, 13.565], [8.571, 3.049, 1.776], [9.246, 8.753, 4.029], [11.422, 9.457, 13.074], [2.957, 6.279, 4.086], [7.302, 6.796, 3.145], [13.589, 8.287, 14.691], [8.511, 0.836, 8.335], [6.048, 2.697, 13.464], [0.205, 7.02, 12.531], [6.135, 12.414, 10.518], [14.047, 6.846, 7.349], [2.234, 5.836, 14.175], [7.764, 5.314, 5.998], [1.853, 2.477, 2.992], [10.197, 14.057, 1.254], [5.582, 3.365, 9.038], [4.847, 8.267, 3.241], [0.576, 13.39, 4.895], [3.927, 8.795, 13.414], [1.61, 2.808, 6.007], [8.929, 14.735, 12.91], [0.229, 9.629, 4.246]], "Si": [[2.047, 14.168, 0.331], [9.925, 7.919, 8.631], [3.054, 4.545, 12.061], [7.978, 0.514, 1.832], [13.037, 8.373, 5.52], [11.617, 13.461, 9.83], [13.697, 12.299, 0.632], [14.183, 14.61, 6.903], [0.024, 0.598, 3.137], [9.884, 11.894, 9.612], [13.905, 2.012, 6.153], [3.566, 11.568, 8.177], [14.594, 14.464, 0.939], [11.025, 9.987, 8.729], [8.952, 11.878, 2.091]], "Te": [[11.755, 2.289, 0.357], [8.255, 7.877, 10.498], [8.419, 4.06, 8.587], [6.395, 14.659, 14.751], [12.936, 9.574, 10.408], [3.079, 12.995, 2.292], [5.108, 9.957, 9.402], [9.371, 1.338, 5.098], [4.59, 5.123, 6.922], [6.136, 2.867, 4.975], [3.678, 13.731, 9.439], [6.958, 0.845, 10.872], [1.956, 8.918, 11.358], [11.801, 5.656, 11.193], [2.938, 1.762, 0.228], [4.67, 11.636, 13.249], [3.397, 6.826, 8.846], [8.78, 11.402, 11.794], [0.707, 10.863, 14.217], [9.228, 6.307, 14.353], [8.004, 12.649, 8.058], [6.52, 11.246, 1.886], [5.451, 5.337, 11.966], [9.893, 9.73, 1.002], [12.034, 10.519, 6.457], [8.953, 12.086, 4.598], [12.611, 5.62, 0.164], [8.267, 8.272, 6.74], [5.881, 3.773, 1.347], [14.387, 5.288, 5.084], [13.025, 2.841, 8.382], [10.59, 4.923, 5.259], [11.014, 0.844, 10.943], [12.696, 11.164, 2.6], [11.795, 13.877, 7.34], [4.616, 11.912, 5.867], [1.225, 10.792, 7.935]]}}, "structure_relaxed_by_dft": {"cubic_cell_side_angstrom": 14.826, "positions_angstrom": {"Sb": [[6.466, 7.057, 0.513], [14.512, 2.967, 12.266], [8.883, 5.47, 11.512], [2.169, 8.29, 6.448], [13.771, 12.377, 11.177], [12.026, 12.245, 13.589], [0.889, 7.626, 2.407], [9.024, 3.012, 13.725], [2.394, 2.547, 8.713], [1.335, 5.048, 9.817], [2.431, 2.113, 12.086], [11.341, 5.78, 8.254], [4.957, 9.155, 6.246], [5.837, 1.008, 7.276], [7.328, 9.77, 14.704], [2.857, 14.786, 5.913], [2.297, 12.787, 12.823], [0.113, 0.752, 9.18], [12.941, 2.228, 3.648], [14.383, 3.909, 0.216], [2.817, 9.556, 1.293], [4.145, 0.676, 3.447], [7.445, 14.412, 4.275], [11.578, 7.12, 3.701], [11.515, 14.534, 4.071], [13.548, 0.459, 13.347], [8.678, 3.146, 1.804], [9.209, 8.781, 3.942], [11.458, 9.455, 13.021], [2.834, 6.415, 4.261], [7.235, 6.742, 3.3], [13.544, 8.263, 14.755], [8.536, 0.614, 8.437], [6.128, 2.703, 13.543], [0.103, 7.078, 12.527], [6.116, 12.391, 10.745], [13.954, 7.01, 7.443], [2.11, 5.828, 14.171], [7.9, 5.236, 6.062], [1.938, 2.491, 2.782], [10.4, 14.199, 1.349], [5.675, 3.276, 9.071], [4.867, 8.367, 3.468], [0.63, 13.435, 4.732], [3.805, 8.172, 13.643], [1.624, 2.71, 5.882], [9.002, 0.162, 12.999], [0.117, 9.681, 4.318]], "Si": [[2.118, 14.133, 0.252], [9.914, 7.976, 8.56], [2.934, 4.686, 11.968], [8.167, 0.574, 1.905], [12.926, 8.446, 5.553], [11.689, 13.488, 9.99], [13.875, 12.27, 0.691], [14.288, 14.596, 6.809], [0.081, 0.624, 2.99], [9.936, 11.917, 9.768], [13.964, 1.936, 6.057], [3.485, 11.779, 8.25], [14.723, 14.482, 0.825], [11.066, 10.015, 8.863], [9.125, 12.009, 2.162]], "Te": [[12.013, 2.171, 0.199], [7.956, 7.783, 10.125], [8.517, 3.894, 8.625], [6.559, 14.738, 0.074], [13.061, 9.647, 10.472], [3.265, 13.073, 2.223], [4.899, 10.042, 9.5], [9.509, 1.294, 5.298], [4.684, 4.895, 6.839], [6.323, 2.891, 5.058], [3.916, 13.968, 9.494], [6.959, 0.728, 10.986], [2.0, 8.924, 11.497], [11.665, 5.901, 11.14], [3.015, 1.693, 0.035], [4.847, 11.807, 13.401], [3.37, 6.735, 8.683], [8.835, 11.516, 11.99], [0.759, 10.768, 14.304], [9.002, 6.812, 14.105], [8.071, 12.557, 8.142], [6.697, 11.363, 2.174], [5.373, 5.32, 11.907], [9.997, 9.857, 0.959], [12.041, 10.612, 6.591], [9.28, 12.199, 4.694], [12.231, 5.726, 0.048], [8.326, 8.532, 6.662], [5.953, 3.789, 1.367], [14.532, 5.321, 5.298], [13.134, 2.816, 8.293], [10.688, 4.905, 5.179], [11.115, 0.893, 11.008], [12.902, 11.104, 2.73], [11.945, 13.874, 7.501], [4.594, 11.933, 5.927], [1.105, 11.195, 8.076]]}}, "run_times": ["melt and quench on a learned NEP in LAMMPS, and an anneal on PET-MAD-S 1.6, 6 runs (100 atoms): 631 to 1,046 s each on 4 vCPUs (AMD EPYC, Intel Xeon).", "r²SCAN+rVV10 relaxation in VASP, 6 runs (100 atoms): 631 to 1,108 s each on 16 vCPUs (AMD EPYC, Intel Xeon).", "r²SCAN response to a field in VASP (100 atoms): 2,488 s on 16 vCPUs (AMD EPYC).", "r²SCAN+rVV10 force constants in VASP (100 atoms): 532 s on 16 vCPUs (AMD EPYC).", "r²SCAN+rVV10 elastic constants in VASP, 6 runs (100 atoms): 761 to 1,614 s each on 16 vCPUs (AMD EPYC, Intel Xeon).", "HSE06 levels in VASP, 4 runs (100 atoms): 135 to 379 s each on 16 vCPUs (AMD EPYC, Intel Xeon).", "r²SCAN optical spectrum in VASP, 4 runs (100 atoms): 404 to 729 s each on 16 vCPUs (AMD EPYC, Intel Xeon).", "r²SCAN response to a field in VASP, with no result, 3 runs: 63 to 10,482 s each on 16 vCPUs (AMD EPYC, Intel Xeon)."]}